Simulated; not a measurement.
{"formula": "ScSe2", "space_group": "P-1", "property": "orbital make-up of the electronic states", "method": {"name": "r²SCAN+rVV10, with Löwdin's projections of the states", "program": "our DFT code", "known_error": "In our tests on 61 crystals, our DFT code and VASP agreed within 0.05 eV on a centre and 1 point on a share nine times in ten, but another choice of orbitals often changes a share by 10 to 60% of itself, and typically moves a centre by 0.1 eV, or by 0.3 for an early metal's d and 0.7 for a metal's p."}, "notes": ["Our DFT code projects the states on free atoms' orbitals, made orthogonal by Löwdin's method, and our own script averages over energy, so counts and shares are approximate.", "A shell's centre is the mean energy of the middle 80% of its filled states, over all its element's atoms, and its marks are the means around their 10% and 90% points. Its count includes its share of the bonds, so a formally empty shell has one too.", "Energies are from the valence-band top, and states are counted down to −17 eV. A shell may have gaps between its marks, so its centre is a mean and needn't be a level. Weight in a distant band can pull a mark far out, and the centre too.", "The shares of the highest filled and the lowest empty state are means over any states that are degenerate with them. Those within 0.3 eV can differ, since a flatter band nearby can outweigh that state.", "The rest of the states lies in shells that aren't named, such as most elements' outer s, or in no orbital, as between the atoms. Most metals' empty p shells aren't projected on, so their neighbours' counts and shares take in part of that weight.", "The d shell of Sc is wide enough to take in part of the neighbours' states, so its weight in the filled states can be too high.", "These states are calculated without spin–orbit coupling, which would split Se 4p.", "The remaining notes are on the crystal's structure and ground state.", "The gap in r²SCAN+rVV10 is typically 20 to 30% too narrow, by our tests."], "values": {"filled_shells": {"Sc 3d": {"electrons_per_atom": 1.6, "centre_eV": null, "lower_mark_eV": null, "upper_mark_eV": -0.9}, "Se 4p": {"electrons_per_atom": 4.5, "centre_eV": -2.22, "lower_mark_eV": -4.3, "upper_mark_eV": -0.7}}, "shares_within_0.3_eV_of_the_valence_band_top_percent": {"Se 4p": 88, "Sc 3d": 9, "the rest": 4}, "shares_within_0.3_eV_of_the_conduction_band_bottom_percent": {"Sc 3d": 53, "Se 4p": 42, "the rest": 5}, "shares_of_the_highest_filled_state_percent": {"Se 4p": 89, "Sc 3d": 7, "the rest": 5}, "shares_of_the_lowest_empty_state_percent": {"Sc 3d": 56, "Se 4p": 40, "the rest": 4}}, "structure": {"cell": {"a": 3.852, "b": 5.966, "c": 7.122, "alpha": 69.81, "beta": 82.59, "gamma": 81.03}, "sites": [["Sc", "2i", 0.1973, 0.4657, 0.2272], ["Se", "2i", 0.2119, 0.7845, 0.8686], ["Se", "2i", 0.4061, 0.3044, 0.614]], "relaxed_in": "r²SCAN+rVV10", "starting_structure": "a calculated one from the Alexandria database"}, "ground_state": {"method": "r²SCAN+rVV10", "program": "our DFT code", "energy_above_hull_meV_per_atom": 107, "magnetic_order": "none"}, "notes_on_the_results": {"notes": ["Part of Sc 3d lies far down, among the s bands, which pull its lower mark down to −8.4 eV, and can pull its centre too, which comes out at −2.25 eV, so neither is given as a value.", "The remaining notes are on the crystal's structure and ground state.", "Another structure of this formula, one from Alexandria in space group C2/m, lies 53 meV per atom below the crystal."]}, "run_times": {"this_property": ["Our DFT code, r²SCAN+rVV10 single point with density of states (6 atoms, 140 k-points, 1,350-point k-mesh for the density of states): 29 s on 16 vCPUs (AMD EPYC)."]}}